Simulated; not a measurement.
{"formula": "InN", "space_group": "P6_3mc", "property": "a dopant's or impurity's charge states, levels and formation energy", "of": {"defect": "interstitial F"}, "series": ["Guests between the atoms in InN (P6_3mc)", "F between the atoms in different crystals"], "results": {"r²SCAN": {"method": {"name": "r²SCAN supercell at one k-point, searched from several starting structures in PBEsol, with more supplied afterwards, corrected for its size, and set against HSE06's band edges, with the energies of the states that are stable or nearly so from a larger supercell of 140 atoms at four k-points", "program": "VASP 6.6.1 for the supercells and the alignment of the band edges, and our DFT code for the host's permittivities, gap in HSE06 and competing phases, with our own scripts for the search, the relaxations and the size correction", "known_error": "As it's run here, against 10 measured levels of interstitials (all in Si or Ge), this method was 0.08 eV off on average, or 7% of the gap (18% at worst), where guessing mid-gap is 27% off. Any that it didn't find in the gap (2) count as at its edge. That passed our mark. For impurities of all sorts it missed our pass mark in Ge, since it lacked over a fifth of the levels and it often mistook the change from one guest to another: 29 levels were 24% of the gap off on average, and mostly too high. The tests of the method as it's run here weren't blind: the calculation, and our rules for which values count, were refined after results on those cases had been seen, though nothing was fitted to them. Formation energies were checked only for 8 interstitial 3d metals in Si, and were 0.43 eV (16%) from measured ones on average, and mostly too low.", "formation_energies": "They are VASP's, all lowered by 0.11 eV, which is our DFT code's difference from it on single points at a charge of +3, each with its own elements. That is because VASP's PAW files here are lighter."}, "values": {"host_band_gap_in_HSE06_eV": 0.68, "stable_charges": [3, 2], "further_charges_may_be_stable": true, "transition_levels": [{"charges": "+3/+2", "above_valence_band_eV": null, "below_conduction_band_eV": null}], "formation_energy_with_fermi_level_at_valence_band_top_eV": {"+4": 0.48, "+3": 0.47, "+2": null}, "formation_energy_with_fermi_level_in_mid_gap_eV": 1.49, "growth_for_these_energies": {"chemical_potentials_from_elements_at_0_K_eV": {"F": -3.76}, "in_equilibrium_with": ["elemental In", "solid InF₂ from Alexandria"]}, "unpaired_electrons": {"+3": 2}}, "bader_charges": {"method": "Bader's partition of r²SCAN's density in our DFT code, on VASP's structures and spins, in units of e. They are usually much smaller than formal charges.", "by_the_cell's_charge": {"+3": {"guest": -0.82, "nearest_neighbours": [{"element": "In", "count": 4, "mean_charge": 1.59, "in_the_perfect_crystal": 1.55}]}}}, "second_code": {"method": "Our DFT code repeated the stable states in r²SCAN as single points on VASP's structures and spins, with its own PAW files and its own energies of the elements. It then searched each for a lower electronic state, with the spin free and the atoms held. The structures, the band edges, any change in a larger supercell and any hydrogen-like estimate are taken from the first calculation, so those aren't checked.", "formation_energy_from_the_elements_in_mid_gap": {"VASP_eV": -2.16, "dft_eV": -2.27, "difference_as_percent": -5.2}, "search_by_charge": {"+3": "It found no state more than 0.05 eV lower."}}}, "HSE06": {"method": {"name": "HSE06 supercell at one k-point, with the atoms relaxed from where r²SCAN left them after a search in PBEsol, and from the structures that were supplied afterwards, and corrected for its size, with r²SCAN's changes of energy in a larger supercell of 140 atoms at four k-points", "program": "Our DFT code, after the semilocal runs in VASP 6.6.1, with our own scripts for the search, the relaxations and the size correction", "known_error": "As it's run here, against 9 measured levels of interstitials (all in Si or Ge), this method was 0.13 eV off on average, or 12% of the gap (28% at worst), where guessing mid-gap is 26% off. Any that it didn't find in the gap (2) count as at its edge. That missed our pass mark, since it lacked over a fifth of the levels. It gave no value for 1 more. For impurities of all sorts it missed our pass mark in Ge, since it lacked over a fifth of the levels and it often mistook the change from one guest to another: 30 levels were 24% of the gap off on average, and mostly too high. The tests of the method as it's run here weren't blind: the calculation, and our rules for which values count, were refined after results on those cases had been seen, though nothing was fitted to them."}, "values": {"host_band_gap_eV": 0.68, "stable_charges": null, "transition_levels": [{"charges": "+4/+3", "above_valence_band_eV": 0.04, "below_conduction_band_eV": 0.64}, {"charges": "+3/+2", "above_valence_band_eV": null, "below_conduction_band_eV": null}, {"charges": "+2/+1", "above_valence_band_eV": null, "below_conduction_band_eV": null}, {"charges": "+1/0", "above_valence_band_eV": null, "below_conduction_band_eV": null}]}}, "DD-RSH-CAM": {"method": {"name": "DD-RSH-CAM supercell at one k-point, with the atoms relaxed from where r²SCAN left them after a search in PBEsol, and from the structures that were supplied afterwards, and corrected for its size, with r²SCAN's changes of energy in a larger supercell of 140 atoms at four k-points", "program": "Our DFT code, after the semilocal runs in VASP 6.6.1, with our own scripts for the search, the relaxations and the size correction", "known_error": "As it's run here, against 9 measured levels of interstitials (all in Si or Ge), this method was 0.23 eV off on average, or 20% of the gap (54% at worst), and mostly too high, where guessing mid-gap is 26% off. Any that it didn't find in the gap (2) count as at its edge. That missed our pass mark, since it lacked over a fifth of the levels. It gave no value for 1 more. For impurities of all sorts it missed our pass mark in Ge, since it lacked over a fifth of the levels and it often mistook the change from one guest to another: 30 levels were 23% of the gap off on average, and mostly too high. The tests of the method as it's run here weren't blind: the calculation, and our rules for which values count, were refined after results on those cases had been seen, though nothing was fitted to them."}, "values": {"host_band_gap_eV": 0.68, "stable_charges": null, "transition_levels": [{"charges": "+4/+3", "above_valence_band_eV": 0.22, "below_conduction_band_eV": 0.46}, {"charges": "+3/+2", "above_valence_band_eV": null, "below_conduction_band_eV": null}, {"charges": "+2/+1", "above_valence_band_eV": null, "below_conduction_band_eV": null}, {"charges": "+1/0", "above_valence_band_eV": null, "below_conduction_band_eV": null}]}}}, "agreement": "This defect has no settled list of stable charges in HSE06 or DD-RSH-CAM, so the functionals aren't compared on those, or on whether it has donor or acceptor levels. The one level that can be compared is (+4/+3): HSE06 and DD-RSH-CAM put it 6% and 32% of the way up their gaps, and differ by 26% of the gap. Levels that aren't settled in r²SCAN, HSE06 and DD-RSH-CAM are left out of this comparison, and may differ more. These results aren't independent: they share the structures that were supplied, the hybrids otherwise start from r²SCAN's structures and spins, or from each other's, and try no other charge, and r²SCAN takes HSE06's band edges.", "formation_energy_from_the_elements_in_mid_gap": {"about": "The guest comes from its element at 0 K, and any atom that it replaces returns to its own, so no compound limits their chemical potentials. The Fermi level is in the middle of HSE06's gap, and each method has its own lowest charge there. The elements have r²SCAN's structures and magnetic orders in each method, but for weak moments and moves worth under 0.05 eV, and any change that r²SCAN found in a larger supercell is added in each, unless the notes on HSE06 say otherwise. Unless it's noted otherwise, the r²SCAN and rev-vdW-DF2 values are VASP's, shifted by our DFT code's difference from it on single points in r²SCAN. The HSE06 value comes from the same code and supercells as its levels, with no dispersion forces. The rev-vdW-DF2 value comes from single points in VASP on r²SCAN's structures and spins, at each charge within 0.5 eV of the lowest in r²SCAN. HSE06's and rev-vdW-DF2's formation energies haven't been checked against measurements.", "r²SCAN": {"program": "VASP, shifted towards our DFT code", "charge": 3, "energy_eV": -2.27}, "HSE06": {"no_value": "It isn't settled in this method."}, "rev-vdW-DF2": {"program": "VASP, shifted towards our DFT code", "charge": 3, "energy_eV": -1.85}, "agreement": {"on_the_sign": "they agree", "spread_eV": 0.42, "spread_as_percent_of_the_mean_size": 20}}, "explaining_quantities": {"about": "These are for the first supercell, and the charges that came out stable, except those whose energy is only an estimate. Each functional relaxes from the last one's structure, and stops once it's predicted to gain under 8 meV more (16 in r²SCAN, after its first step), so distances may be a few hundredths of an Å off its own minimum, or still the last one's. One k-point can split bonds that should be equal, by as much as 6% for a soft centre in a narrow gap, and so a splitting of that size doesn't show a real distortion. A guest's move off its site may be false too. Orbitals are Kohn–Sham ones at the supercell's one k-point, which misses the band edges, and count from that functional's own valence-band top with no correction for the cell's charge, so they aren't transition levels. The nearest atoms needn't all be bonded.", "host_band_edges_on_r²SCAN's_structure_with_the_mean_potentials_aligned": {"r²SCAN": {"valence_band_top_eV": 0.0, "conduction_band_bottom_eV": 0.08}, "HSE06": {"valence_band_top_eV": -0.49, "conduction_band_bottom_eV": 0.19}}, "host_static_permittivity_in_HSE06_principal_values": [12.0, 12.0, 13.5], "r²SCAN": {"moments_and_shares": "within VASP's atomic spheres", "by_charge": {"+3": {"nearest_atoms_Å": {"In": [2.34, 2.37, 2.38, 2.4], "N": [2.87]}, "largest_move_of_a_host_atom_Å": 2.71, "the_cell's_moment_μB": 2, "moment_on_the_guest_μB": 0.0, "highest_filled_orbital": {"eV": 0.07, "percent_on_the_guest": 0}, "lowest_empty_orbital": {"eV": 1.21, "percent_on_the_guest": 1}}}}, "HSE06": {"moments_and_shares": "Hirshfeld's and Voronoi's, in our DFT code", "by_charge": {"+4": {"is_settled": false, "nearest_atoms_Å": {"In": [2.31, 2.4, 2.41, 2.42]}, "largest_move_of_a_host_atom_Å": 2.76, "the_cell's_moment_μB": 1, "moment_on_the_guest_μB": 0.01, "highest_filled_orbital": {"eV": -0.12, "percent_on_the_guest": 1}, "lowest_empty_orbital": {"eV": 1.83, "percent_on_the_guest": 2}}, "+3": {"is_settled": false, "nearest_atoms_Å": {"In": [2.34, 2.39, 2.4, 2.42], "N": [2.87]}, "largest_move_of_a_host_atom_Å": 2.72, "the_cell's_moment_μB": 2, "moment_on_the_guest_μB": 0.01, "highest_filled_orbital": {"eV": -0.05, "percent_on_the_guest": 0}, "lowest_empty_orbital": {"eV": 1.83, "percent_on_the_guest": 2}}}}, "DD-RSH-CAM": {"moments_and_shares": "Hirshfeld's and Voronoi's, in our DFT code", "by_charge": {"+4": {"is_settled": false, "nearest_atoms_Å": {"In": [2.28, 2.39, 2.4, 2.41]}, "largest_move_of_a_host_atom_Å": 2.75, "the_cell's_moment_μB": 1, "moment_on_the_guest_μB": 0.01, "highest_filled_orbital": {"eV": -0.19, "percent_on_the_guest": 1}, "lowest_empty_orbital": {"eV": 2.01, "percent_on_the_guest": 2}}, "+3": {"is_settled": false, "nearest_atoms_Å": {"In": [2.33, 2.38, 2.39, 2.41], "N": [2.87]}, "largest_move_of_a_host_atom_Å": 2.72, "the_cell's_moment_μB": 2, "moment_on_the_guest_μB": 0.0, "highest_filled_orbital": {"eV": -0.17, "percent_on_the_guest": 0}, "lowest_empty_orbital": {"eV": 2.0, "percent_on_the_guest": 2}}}}}, "structure": {"host": {"relaxed_in": "r²SCAN", "relaxed_by": "our DFT code", "cell": {"a": 3.547, "c": 5.722}, "sites": [["In", "2b", "1/3", "2/3", 0], ["N", "2b", "1/3", "2/3", 0.3794]], "starting_structure": "a measured one from the Crystallography Open Database"}, "defect_in_r²SCAN": {"supercell_vectors_Å": [[10.642, 0.0, 0.0], [5.321, 9.217, 0.0], [0.0, 0.0, 11.444]], "the_16_nearest_atoms_from_the_guest_by_charge_Å": {"+3": [["In", -1.99, 1.17, 0.38], ["In", -0.08, 0.05, -2.37], ["In", -0.07, -2.21, 0.89], ["In", 1.89, 1.19, 0.89], ["N", -1.34, 0.79, 2.42], ["N", -0.09, -2.02, -2.74], ["N", 1.7, 1.1, -2.74], ["N", -1.89, 1.1, -2.68], ["N", 1.71, -3.01, 0.11], ["N", 3.47, 0.04, 0.11], ["N", -1.86, -3.0, 0.12], ["N", 1.68, 3.13, 0.12], ["N", -0.07, -2.05, 3.0], ["N", 1.74, 1.09, 3.0], ["N", -3.67, 0.01, 0.04], ["N", -1.83, 3.2, 0.04]]}}}, "notes": {"on all the methods": ["Charges from +4 to −1 were calculated, in a supercell of 72 atoms whose images lie 10.6 Å apart. There, at one mean-value k-point, away from Γ, VASP relaxed 38 defect structures with PBEsol, and then, with r²SCAN, the best at each charge that the defect held. A relaxation stops, often at its first step in the second functional, once it is predicted to gain under 4 meV more in the first or 8 meV in the second (16 after its first step), and that gain is counted. One that runs out of steps may have up to 50 meV left. The size correction (after Kumagai and Oba) uses a static permittivity of 12.0 to 13.5 by axis, from our DFT code's perturbation theory with HSE06. That permittivity may not be converged. Of the structures in PBEsol, 24 began from random places, at charges of +1 and −1, and six of these came to no usable end. Where PBEsol left other forms near the best there, the lowest few were relaxed in r²SCAN too. Last, two in PBEsol began from the best structure of a nearby charge. That stage, with its finds carried to nearby charges, lowered the first supercell's own state by 0.08 eV at +1. After all that, four more structures were supplied, since other runs of ours suggested a lower state or a further stable charge. At +4, +3, +2 and +1 there were four that we had reached by relaxations, at this charge or others, from a starting structure with the guest in a host atom's place and that atom beside it. Each was relaxed in r²SCAN in the first supercell and, if it was sound there, in the larger one, which decides. That lowered r²SCAN's own state by 0.24 eV at +1. At +4, +3 and +2 it gave the only state that the defect holds by itself in r²SCAN. This study's search in PBEsol hadn't reached +4, +3 and +2. Each form that we had reached so was also tried in PBEsol at any nearby charge where it seemed promising, and only the best were supplied.", "But for what was supplied, only its likeliest places and some random ones were calculated, so a lower one may have been missed.", "A guest that takes a host atom's site, and leaves that atom between the others, can count as this defect too, but the search often misses such forms. The values aren't compared with those of the two as separate defects, which may cost less.", "Only the nearest neighbours are listed, so longer bonds may be left out.", "Every value leaves out spin–orbit coupling.", "The host was relaxed with its symmetry kept. On a coarser k-mesh that both codes took, VASP's gap with the supercell's PAW files differs from our DFT code's in HSE06 by −0.010 eV (−1.4%), and in DD-RSH-CAM by +0.002 eV (+0.3%).", "DD-RSH-CAM's share of exact exchange comes from the electronic permittivity in HSE06, since r²SCAN nearly closes the gap, and wasn't made self-consistent. Fitted to the screening in the random-phase approximation on r²SCAN's bands, its inverse range is 1.35 Å⁻¹.", "The search can still miss a lower structure. In 91 settled defects of a random sample, twelve further random starting structures at each charge that they held lowered the least energy at some Fermi level by over 0.1 eV in 11, in r²SCAN's first supercell. The median of those falls was 0.4 eV (17% of the gap), and the largest 1.9 eV. Counting unstable charges too, 27 of 424 states fell by over 0.1 eV. This record's values include no such further random structures.", "At a charge of +1, the stage with random starts replaced the search's earlier state, for a gain of under 0.5 eV. That earlier state didn't go on to any larger supercell or hybrid, where it could be the lower. ", "To scale any error here, 0.1 eV is 15% of this crystal's gap in HSE06. The tests and other runs of ours that the methods' notes cite mostly used earlier builds of the programs."], "on r²SCAN": ["Aligned by the mean electrostatic potential, HSE06's valence-band top lies 0.49 eV below r²SCAN's, and its conduction-band bottom 0.11 eV above r²SCAN's, whose gap is 0.08 eV with the supercell's settings. Unless it is said below, a deep level stays put while those edges move, so its depth changes by that edge's shift.", "With r²SCAN, VASP also relaxed the states that are stable or nearly so in a larger supercell, of 140 atoms whose images lie 13.6 Å apart, and corrected them likewise. That changed their energies by +0.03 eV at +4, −0.06 eV at +3, −0.06 eV at +2, +0.21 eV at +1 and −0.05 eV at −1. In that cell they and the perfect crystal were last relaxed with four k-points in place of one, which by itself changed their energies by up to 0.01 eV. The results include those changes, while the structures are the first cell's. Any other charge takes the change of the nearest one that was repeated. Counting from the valence-band top, the first cell alone gave (+4/+3) at 0.08 eV; (+3/+2) not settled; (+2/+1) not settled; (+1/−1) not settled.", "The level (+3/+2) isn't given: a further electron may well be held like the one before it, but this method can't show how deeply. It isn't known whether the defect can turn negative.", "At a charge of +3, with two unpaired electrons and 76% of the atoms' spin on two N, it has 4 In at 2.34 to 2.40 Å, and one N atom has moved 2.7 Å away from it, and two N have formed a bond of 1.28 Å.", "At a charge of −1 it or the atoms near it can rearrange, but the best such structure that was found misses being stable by 0.00 eV where it comes nearest: it has 6 In at 2.24 to 2.73 Å and 6 N at 2.49 to 2.71 Å.", "By these energies the crystal can't form from N₂ at 1000 K and 1 bar (−1.03 eV for N), so the growth that needs the least of that gas is taken, whether or not it is the best. From its element at 0 K, whatever else that would form, it costs 3.76 eV less.", "These further numbers aren't settled. By r²SCAN's own states, at +4, +3, +2, +1 and −1, (+3/−1) lies 0.02 eV below the conduction-band bottom, (+3/+2) lies 0.38 eV inside the conduction band and (+2/+1) lies 0.70 eV inside the conduction band.", "Whether a charge more negative than +2 is stable isn't known, since that turns on an energy that this method can't give.", "These numbers aren't settled, and are only for information. With the Fermi level at the valence-band top, the formation energy came out at 1.10 eV or less at a charge of +2, 1.76 eV or less at +1, 2.43 eV or less at 0 and 3.11 eV at −1. A bound isn't a run's energy, but that of the next charge with a weakly bound carrier added.", "The size correction reaches 2.1 eV in the first supercell, so the energy at a charge of +4 is less sure.", "The search was cut short on the side of more positive charges, so one that isn't counted may be stable near the valence band.", "The chemical potentials rest on energies at 0 K in r²SCAN, by our DFT code, of the elements, the host and any competing phases, each relaxed within its symmetry and searched for lower magnetic states in small cells. Those phases were picked from lists of known and predicted crystals by earlier calculations and learned potentials' estimates, so one may have been missed. Unmeasured cells that seem to be only the host with a little of the guest weren't counted.", "The potentials depend on a compound of which our lists have no measured structure. If it isn't really so stable, the defect would usually cost less.", "At a charge of +3 it has in effect taken one N's site in the first supercell, so the atom without a site is the host's."], "on HSE06": ["Our DFT code then relaxed the perfect cell and seven of the defect's structures in HSE06, on the same lattice. The perfect cell's atoms hardly moved. The valence-band top and the gap of 0.68 eV are HSE06's by our DFT code for the crystal's own cell, whose atoms were relaxed likewise, but on a k-mesh and with its symmetry kept. That hardly changed the gap.", "At each structure's end our DFT code searched for a lower electronic state, with the net spin free. The atoms were held in that search, so it can miss a state that is lower only once they have moved. For the states that count it found none more than 0.03 eV lower.", "Last, this hybrid relaxed the defect straight from each supplied structure. At +4, +3, +2 and +1 that gave the state that counts, whose gain on relaxing is from there.", "With r²SCAN, VASP also relaxed the states that are stable or nearly so in a larger supercell, of 140 atoms whose images lie 13.6 Å apart, and corrected them likewise. That changed their energies by +0.03 eV at +4, −0.06 eV at +3, −0.06 eV at +2, +0.21 eV at +1 and −0.05 eV at −1. In that cell they and the perfect crystal were last relaxed with four k-points in place of one, which by itself changed their energies by up to 0.01 eV. HSE06 wasn't run in that cell, and its energies at those charges are given the same changes. Any other charge takes the change of the nearest one that was repeated.", "As the Fermi level rises through the gap, the defect's charge seems to go from +4 to +3, then +2, then +1, then 0. (+4/+3) lies 0.04 eV above the valence-band top and 0.64 eV below the conduction-band bottom. (+3/+2) isn't settled: at a charge of +2, a further electron may well be held like the one before it, but this method can't show by how much. (+2/+1) isn't settled: at a charge of +2, a further electron may well be held like the one before it, but this method can't show by how much. (+1/0) isn't settled: at a charge of +1, a further electron may well be held like the one before it, but this method can't show by how much. It isn't known whether the defect can turn negative.", "Counting from the valence-band top, the study from r²SCAN's energies, in the same gap, has (+3/+2) not settled; (+2/+1) not settled; (+1/0) not settled. Not all of that study's levels are settled.", "At a charge of +3, with two unpaired electrons and 74% of the atoms' spin on two N, it has 4 In at 2.34 to 2.42 Å, and one N atom has moved 2.7 Å away from it, and two N have formed a bond of 1.27 Å. At a charge of +4, with one unpaired electron and 74% of the atoms' spin on two N, it has 4 In at 2.31 to 2.42 Å, and one N atom has moved 2.8 Å away from it, and two N have formed a bond of 1.18 Å.", "At a charge of −1 it can rearrange, but the best such structure that was found misses being stable by 0.32 eV where it comes nearest: it has 3 In at 2.23 Å and 6 N at 2.50 to 2.70 Å.", "The defect's own relaxation in HSE06 gained 0.04 eV at +4, 0.01 eV at +3, 0.02 eV at +2, 0.01 eV at +1, 0.03 eV at 0 and 0.01 eV at −1.", "That near the valence-band top, and at so high a charge, (+4/+3) may not lie in the gap at all, given the error of the correction for the cell's size. The study stops at a charge of +4, though the defect may have more electrons to lose. So a level may be missing where the Fermi level is low.", "These further numbers aren't settled. By HSE06's own states, at +4, +3, +2, +1, 0 and −1, the metastable (+1/0) lies 0.16 eV above the valence-band top, (+3/+2) lies 0.42 eV inside the conduction band and (+2/+1) lies 0.91 eV inside the conduction band. The energy of so spread a hole depends on the cell. At its one k-point, the perfect crystal's highest filled level lies 0.17 eV below the valence-band top, and the hole gains up to 0.12 eV by exchange with itself.", "The search can miss holes that are trapped on separate anions, and the hybrid was given a further start for them only where its notes say so, on one choice of atoms. So a state with several holes may lie lower than any here, by some tenths of an eV or more, which would move or add levels on the valence band's side.", "At a charge of +4 and +3 it has in effect taken one N's site in the first supercell, so the atom without a site is the host's."], "on DD-RSH-CAM": ["Our DFT code then relaxed the perfect cell and seven of the defect's structures in DD-RSH-CAM, on the same lattice. The perfect cell's atoms hardly moved. The valence-band top and the gap of 0.68 eV are DD-RSH-CAM's by our DFT code for the crystal's own cell, whose atoms were relaxed likewise, but on a k-mesh and with its symmetry kept. That hardly changed the gap. DD-RSH-CAM's share of exact exchange falls from 100% at short range to 14% at long range, which is the inverse of the crystal's electronic permittivity, and is half way between at 0.4 Å.", "At each structure's end our DFT code searched for a lower electronic state, with the net spin free. The atoms were held in that search, so it can miss a state that is lower only once they have moved. For the states that count it found none more than 0.03 eV lower.", "Last, this hybrid relaxed the defect straight from each supplied structure. At +4, +3 and +2 that gave the state that counts, whose gain on relaxing is from there. At +1 that gave no clearly lower state that is counted.", "With r²SCAN, VASP also relaxed the states that are stable or nearly so in a larger supercell, of 140 atoms whose images lie 13.6 Å apart, and corrected them likewise. That changed their energies by +0.03 eV at +4, −0.06 eV at +3, −0.06 eV at +2, +0.21 eV at +1 and −0.05 eV at −1. In that cell they and the perfect crystal were last relaxed with four k-points in place of one, which by itself changed their energies by up to 0.01 eV. DD-RSH-CAM wasn't run in that cell, and its energies at those charges are given the same changes. Any other charge takes the change of the nearest one that was repeated. But the hybrid's state takes −0.02 eV at +1 instead, which is r²SCAN's change for another of its structures or spins.", "As the Fermi level rises through the gap, the defect's charge seems to go from +4 to +3, then +2, then +1, then 0. (+4/+3) lies 0.22 eV above the valence-band top and 0.46 eV below the conduction-band bottom. (+3/+2) isn't settled: at a charge of +2, a further electron may well be held like the one before it, but this method can't show by how much. (+2/+1) isn't settled: at a charge of +2, a further electron may well be held like the one before it, but this method can't show by how much. (+1/0) isn't settled: at a charge of +1, a further electron may well be held like the one before it, but this method can't show by how much. It isn't known whether the defect can turn negative.", "Counting from the valence-band top, the study from r²SCAN's energies, in HSE06's gap of 0.7 eV, has (+3/+2) not settled; (+2/+1) not settled; (+1/0) not settled. Not all of that study's levels are settled.", "At a charge of +3, with two unpaired electrons and 76% of the atoms' spin on two N, it has 4 In at 2.33 to 2.41 Å, and one N atom has moved 2.7 Å away from it, and two N have formed a bond of 1.27 Å. At a charge of +4, with one unpaired electron and 76% of the atoms' spin on two N, it has 4 In at 2.28 to 2.41 Å, and one N atom has moved 2.8 Å away from it, and two N have formed a bond of 1.17 Å.", "The defect's own relaxation in DD-RSH-CAM gained 0.05 eV at +4, 0.01 eV at +3, 0.02 eV at +2, 0.04 eV at +1, 0.05 eV at 0 and 0.03 eV at −1.", "That near the valence-band top, and at so high a charge, (+4/+3) may not lie in the gap at all, given the error of the correction for the cell's size. The study stops at a charge of +4, though the defect may have more electrons to lose. So a level may be missing where the Fermi level is low.", "These further numbers aren't settled. By DD-RSH-CAM's own states, at +4, +3, +2, +1, 0 and −1, the metastable (+1/0) lies 0.32 eV above the valence-band top, (+3/+2) lies 0.71 eV inside the conduction band and (+2/+1) lies 1.18 eV inside the conduction band. The energy of so spread a hole depends on the cell. At its one k-point, the perfect crystal's highest filled level lies 0.19 eV below the valence-band top, and the hole gains up to 0.24 eV by exchange with itself.", "The search can miss holes that are trapped on separate anions, and the hybrid was given a further start for them only where its notes say so, on one choice of atoms. So a state with several holes may lie lower than any here, by some tenths of an eV or more, which would move or add levels on the valence band's side.", "At a charge of +4 and +3 it has in effect taken one N's site in the first supercell, so the atom without a site is the host's."]}, "run_times": ["HSE06 single point, with a search for lower states, in our DFT code (72 atoms): 453 s on 8 vCPUs (AMD EPYC).", "HSE06 relaxation, with a search for lower states, in our DFT code, 4 runs (72 to 73 atoms): 243 to 940 s each on 8 vCPUs (AMD EPYC, Intel Xeon).", "HSE06 band edges of the host in our DFT code (4 atoms): 27 s on 16 vCPUs (Intel Xeon).", "HSE06 relaxation of the host's own cell in our DFT code (4 atoms): 11 s on 8 vCPUs (AMD EPYC).", "DD-RSH-CAM single point, with a search for lower states, in our DFT code (72 atoms): 456 s on 8 vCPUs (AMD EPYC).", "DD-RSH-CAM relaxation, with a search for lower states, in our DFT code, 4 runs (72 to 73 atoms): 334 to 2,967 s each on 8 vCPUs (AMD EPYC, Intel Xeon).", "DD-RSH-CAM band edges of the host in our DFT code, 2 runs (4 atoms): 9 to 32 s each on 16 vCPUs (AMD EPYC, Intel Xeon).", "DD-RSH-CAM relaxation of the host's own cell in our DFT code (4 atoms): 12 s on 8 vCPUs (AMD EPYC).", "HSE06 relaxation, with a search for lower states, in our DFT code, 4 runs (73 atoms): 20 to 30 s each on one H100.", "DD-RSH-CAM relaxation, with a search for lower states, in our DFT code, 4 runs (73 atoms): 32 to 40 s each on one H100.", "HSE06 single point of a reference in our DFT code (2 atoms): 5 s on 8 vCPUs (AMD EPYC).", "r²SCAN single point, with a search for lower states, in our DFT code, 2 runs (72 to 73 atoms): 56 to 270 s each on 8 vCPUs (AMD EPYC, Intel Xeon).", "r²SCAN single point of a reference in our DFT code (2 atoms): 5 s on 8 vCPUs (AMD EPYC)."]}